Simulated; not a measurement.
{"material": "amorphous La₆₆Hf₁₇Zr₁₇ oxide", "family": "amorphous high-κ oxides", "design": {"base": "La", "second": "Zr", "second_percent": 17, "third": "Hf", "third_percent": 17, "fourth": null, "fourth_percent": 0, "nitrogen": 0}, "nominal_atomic_percent": {"Hf": 6.37, "La": 24.72, "O": 62.55, "Zr": 6.37}, "method": "One cell of this glass, which learned potentials quenched from the melt and DFT then relaxed. One cell's values scatter about the glass's. Springs kept the hot anions from pairing. So fast a quench leaves more disorder than a real glass has, and the composition may really crystallise or unmix. VASP then calculated the cells in r²SCAN+rVV10 at one k-point, without spin. A cell counts as relaxed if no force is over 0.15 eV/Å. A learned potential proposes how the ions follow a strain or a field, and directions in which it slides are pinned. That can leave one cell's modulus a fifth too high. The moduli are Voigt's averages, an upper bound. Neighbours are counted within 1.32 times the cation's usual distance to its three nearest anions, and their means are over the cations. The mean bond length averages each kind of bond's median. The formation energy is from the elements' crystals and molecules, whose runs had their own cutoff and k-meshes, with no correction. The electrons' responses are plain r²SCAN's. The spectrum is of independent electrons on a finer mesh, with the empty bands raised by HSE06's shift. Tauc's line is fitted where α is 30,000 to 200,000 per cm, and no gap is given where it ends well below the cells' lowest transitions. The index is at 633 nm, from ε∞ in a finite field, with that spectrum's dispersion.", "check_against_measurements": {"summary": "Against measurements on dense films and bulk glasses of oxides and oxynitrides, this method's mean error, and its root-mean-square error in a change, were: density 1% low and 5% (45 cases); Young's modulus 18% low and 21% (29 cases); index 1% high and 3% (34 cases); dielectric constant κ 3% low and 37% (76 cases); Tauc gap 13% low and 23% (31 cases, and 1 with no value). Over amorphous materials of all sorts, they were 1% high and 2% for 50 bond lengths, and 1% high and 13% for 53 coordination numbers. No formation energy or thermal conductivity was compared.", "properties": {"density": {"bar": "met", "least_change_taken_as_resolved": "12%"}, "Young's modulus": {"bar": "missed, with an error in a change of 21% (23% among films), against a bar of 11% and 64% for predicting no change", "least_change_taken_as_resolved": "26%"}, "refractive index": {"bar": "missed, with an error in a change of 4.1% among films, against a bar of 3.5% and 19% for predicting no change", "least_change_taken_as_resolved": "7%"}, "dielectric constant κ": {"bar": "missed, with an error in a change of 37% (45% among films), against a bar of 15% and 90% for predicting no change", "least_change_taken_as_resolved": "57%"}, "Tauc gap": {"bar": "missed, with an error in a change of 23%, against a bar of 9% and 39% for predicting no change", "least_change_taken_as_resolved": "26%"}, "mean bond length": {"bar": "missed, with an error in a change of 2.7% among films, against a bar of 2% and 22% for predicting no change", "least_change_taken_as_resolved": "4%"}, "mean coordination number": {"bar": "missed, with an error in a change of 13% (15% among films), against a bar of 10% and 69% for predicting no change", "least_change_taken_as_resolved": "17%"}}}, "known_limit": "In the comparison with measurements, five of nine films with much La or Zr had a calculated κ of 1.6 to 1.8 times the measured one, though two of LaLuO₃ had a third too little. So a rise in κ that comes from adding either may not be real.", "atoms_in_the_cell": {"Hf": 6, "La": 24, "O": 62, "Zr": 7}, "density_g_per_cm3": 6.685, "youngs_modulus_gpa": 112.88, "mean_coordination": 6.676, "mean_bond_length_angstrom": 2.382, "formation_energy_ev_per_atom": -3.733, "bulk_modulus_gpa": 100.308, "shear_modulus_gpa": 43.004, "failures": [], "structure_from_the_learned_potential": {"cubic_cell_side_angstrom": 11.456, "positions_angstrom": {"Hf": [[0.072, 2.507, 3.403], [5.681, 8.733, 0.423], [3.118, 6.024, 0.154], [3.257, 11.436, 7.218], [11.143, 5.818, 7.461], [10.483, 8.771, 3.728]], "La": [[8.02, 6.78, 9.293], [6.042, 5.08, 6.67], [5.967, 8.576, 5.65], [0.508, 5.726, 3.647], [11.143, 0.389, 0.821], [5.858, 3.116, 3.494], [11.334, 5.517, 0.037], [0.665, 8.818, 9.409], [6.219, 4.731, 0.078], [2.06, 8.505, 5.719], [0.907, 2.798, 9.344], [2.628, 3.204, 5.82], [5.327, 2.348, 8.896], [2.6, 2.898, 1.429], [8.063, 11.028, 2.962], [9.034, 3.254, 1.465], [3.303, 11.352, 11.427], [4.089, 6.311, 3.568], [8.648, 10.462, 9.962], [8.435, 5.88, 4.343], [9.329, 8.796, 6.768], [8.973, 3.289, 9.245], [9.313, 2.775, 5.891], [0.034, 0.21, 6.792]], "O": [[7.467, 7.219, 7.097], [0.979, 8.4, 3.251], [7.125, 1.652, 2.199], [1.8, 3.671, 3.666], [7.336, 2.064, 7.538], [4.842, 1.264, 6.651], [6.87, 4.758, 9.096], [7.219, 10.288, 7.45], [7.28, 8.805, 1.774], [6.219, 6.539, 4.597], [8.524, 0.122, 0.441], [1.724, 10.149, 7.718], [1.182, 1.249, 2.311], [9.893, 7.009, 2.583], [7.35, 3.864, 5.114], [4.065, 7.704, 1.183], [6.592, 0.284, 9.766], [1.985, 4.437, 11.034], [1.49, 7.181, 7.877], [4.482, 4.293, 4.887], [3.113, 10.148, 2.087], [4.528, 9.774, 7.253], [11.439, 3.953, 1.74], [4.076, 4.051, 7.755], [4.278, 9.374, 10.446], [10.14, 10.082, 2.383], [2.272, 6.348, 4.948], [10.08, 4.069, 4.004], [10.972, 4.835, 9.325], [10.463, 1.958, 8.0], [7.258, 4.696, 2.278], [1.656, 1.438, 11.068], [10.258, 7.384, 8.433], [4.771, 2.036, 11.365], [8.936, 5.523, 0.028], [1.404, 4.597, 7.36], [1.947, 6.357, 1.908], [10.392, 10.248, 8.465], [2.724, 11.091, 5.248], [10.707, 6.84, 5.578], [9.437, 4.785, 7.12], [7.433, 2.792, 11.045], [4.232, 4.781, 1.426], [6.827, 8.965, 10.003], [11.152, 9.661, 5.436], [6.721, 6.958, 0.082], [8.574, 8.729, 4.534], [4.34, 6.806, 6.928], [4.024, 8.699, 4.341], [9.485, 8.348, 11.038], [5.93, 10.915, 4.58], [8.394, 0.622, 5.223], [9.946, 1.465, 2.649], [10.377, 2.484, 10.945], [0.178, 2.021, 5.309], [1.582, 7.338, 11.098], [1.192, 9.926, 0.178], [4.05, 0.258, 9.108], [4.115, 1.395, 3.037], [5.638, 10.749, 0.945], [1.983, 1.526, 7.518], [4.085, 6.047, 9.88]], "Zr": [[1.998, 8.546, 1.502], [6.579, 1.034, 0.336], [5.461, 10.139, 8.997], [6.782, 0.465, 6.352], [3.107, 5.877, 8.095], [4.004, 10.977, 3.717], [8.565, 7.434, 1.034]]}}, "structure_relaxed_by_dft": {"cubic_cell_side_angstrom": 11.445, "positions_angstrom": {"Hf": [[0.046, 2.598, 3.433], [5.672, 8.651, 0.36], [3.067, 6.04, 0.184], [3.287, 11.378, 7.221], [11.161, 5.86, 7.426], [10.404, 8.825, 3.726]], "La": [[8.11, 6.656, 9.242], [6.018, 5.008, 6.616], [5.957, 8.567, 5.604], [0.487, 5.79, 3.641], [11.197, 0.477, 0.822], [5.869, 3.396, 3.323], [11.218, 5.598, 11.442], [0.684, 8.8, 9.383], [6.074, 4.617, 11.267], [1.991, 8.563, 5.675], [0.964, 2.866, 9.348], [2.65, 3.104, 5.779], [5.347, 2.286, 8.81], [2.674, 2.855, 1.449], [8.1, 11.142, 3.001], [8.977, 3.233, 1.393], [3.329, 11.28, 11.301], [4.042, 6.372, 3.581], [8.796, 9.975, 10.599], [8.544, 5.986, 4.675], [9.266, 8.958, 6.855], [8.974, 3.237, 9.266], [9.325, 2.785, 5.908], [0.028, 0.246, 6.884]], "O": [[7.576, 7.208, 6.969], [0.922, 8.435, 3.268], [7.027, 1.749, 2.184], [1.787, 3.718, 3.645], [7.312, 2.066, 7.489], [4.81, 1.274, 6.612], [6.797, 4.688, 8.986], [7.135, 10.274, 7.27], [7.407, 8.722, 1.512], [6.212, 6.513, 4.538], [8.522, 0.216, 0.582], [1.704, 10.146, 7.713], [1.159, 1.34, 2.321], [9.782, 7.007, 2.748], [7.363, 3.828, 5.002], [4.018, 7.77, 1.18], [6.707, 0.121, 9.834], [1.922, 4.456, 11.128], [1.499, 7.168, 7.845], [4.477, 4.256, 4.881], [3.029, 10.243, 2.066], [4.517, 9.723, 7.221], [11.229, 4.081, 1.803], [4.057, 4.005, 7.742], [4.381, 9.311, 10.347], [10.151, 10.151, 2.362], [2.268, 6.409, 4.973], [10.189, 4.151, 4.226], [10.987, 4.871, 9.282], [10.52, 2.055, 7.993], [7.476, 5.097, 2.136], [1.724, 1.45, 11.053], [10.266, 7.431, 8.408], [4.75, 2.003, 11.35], [8.79, 5.201, 11.24], [1.41, 4.593, 7.292], [1.953, 6.426, 1.94], [10.291, 10.255, 8.763], [2.741, 11.143, 5.237], [10.74, 6.903, 5.605], [9.383, 4.869, 7.1], [7.37, 2.7, 10.943], [4.26, 4.813, 1.442], [6.937, 8.798, 9.896], [11.082, 9.711, 5.464], [6.544, 6.806, 0.007], [8.524, 8.855, 4.568], [4.41, 6.759, 6.92], [3.992, 8.737, 4.283], [9.52, 7.745, 11.235], [5.938, 10.949, 4.505], [8.454, 0.63, 5.239], [9.906, 1.555, 2.705], [10.419, 2.49, 10.959], [0.192, 1.962, 5.302], [1.556, 7.354, 11.107], [1.15, 9.936, 0.137], [4.174, 0.211, 9.057], [4.11, 1.513, 3.089], [5.614, 10.677, 0.971], [2.009, 1.492, 7.574], [4.017, 5.948, 9.877]], "Zr": [[1.956, 8.595, 1.525], [6.55, 0.975, 0.318], [5.628, 10.072, 8.918], [6.755, 0.5, 6.239], [3.113, 5.851, 8.036], [3.994, 11.042, 3.673], [8.293, 6.906, 1.226]]}}, "run_times": ["melt and quench on the learned potential PET-MAD-S 1.6 (with VASP's single points, to correct its pressure), 6 runs (96 to 104 atoms): 6,926 to 13,780 s each on 4 vCPUs (AMD EPYC).", "r²SCAN+rVV10 relaxation in VASP, 6 runs (96 to 104 atoms): 772 to 5,467 s each on 16 vCPUs (AMD EPYC, Intel Xeon).", "r²SCAN response to a field in VASP, 4 runs (96 to 104 atoms): 3,864 to 5,807 s each on 16 vCPUs (AMD EPYC).", "r²SCAN+rVV10 force constants in VASP, 4 runs (96 to 104 atoms): 1,505 to 2,125 s each on 16 vCPUs (AMD EPYC).", "r²SCAN+rVV10 elastic constants in VASP, 6 runs (96 to 104 atoms): 1,849 to 4,396 s each on 16 vCPUs (AMD EPYC, Intel Xeon).", "HSE06 levels in VASP, 4 runs (96 to 104 atoms): 381 to 630 s each on 16 vCPUs (AMD EPYC, Intel Xeon).", "r²SCAN optical spectrum in VASP, 4 runs (96 to 104 atoms): 928 to 1,881 s each on 16 vCPUs (AMD EPYC, Intel Xeon)."]}